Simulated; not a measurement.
{"formula": "BiCdS2Cl", "space_group": "Pnma", "property": "spin–orbit splittings at the band edges", "method": {"name": "r²SCAN with spin–orbit coupling", "program": "dft", "known_error": "In our tests on 11 semiconductors with no atom heavier than tellurium, r²SCAN's split-off energies were typically 5% under the measured ones (in Carrier and Wei, arXiv:cond-mat/0403409), while its gaps are usually too narrow, and its spin splittings have had only one test against measurement (Sakano et al., arXiv:1205.3005)."}, "notes": ["The bands, and so the gap, were made self-consistent with spin–orbit coupling, with no atom moved.", "The crystal has an inversion, which with time reversal keeps every level twofold, so no band's spins are split.", "The remaining notes are on the crystal's structure and ground state.", "Without spin–orbit coupling, the gap in r²SCAN of a compound of Pb, Bi or Po can be far wider than the real one, as it is in PbTe and Bi₂Te₃.", "With spin–orbit coupling a gap in r²SCAN is usually too narrow, so it needn't be nearer the real one than the gap without."], "values": {"r²SCAN_gap_without_the_coupling_eV": 2.34, "r²SCAN_gap_with_the_coupling_eV": 1.8, "valence_top_at": "Γ", "conduction_bottom_at": "Γ", "valence_spin_splitting_meV": 0, "valence_spin_splitting_coefficient_α_eV_Å": 0, "conduction_spin_splitting_meV": 0, "conduction_spin_splitting_coefficient_α_eV_Å": 0}, "structure": {"cell": {"a": 9.566, "b": 3.991, "c": 12.67}, "sites": [["Bi", "4c", 0.1952, 0.25, 0.0278], ["Cd", "4c", 0.4984, 0.25, 0.7624], ["S", "4c", 0.2538, 0.25, 0.6685], ["S", "4c", 0.447, 0.25, 0.3886], ["Cl", "4c", 0.0701, 0.25, 0.3923]], "relaxed_in": "r²SCAN", "starting_structure": "a measured one from the Crystallography Open Database"}, "ground_state": {"method": "r²SCAN", "program": "dft", "energy_above_hull_meV_per_atom": 0, "magnetic_order": "none"}, "notes_on_the_results": {"notes": ["Without the coupling, neither edge is a threefold level that lies clear of the other bands, so no split-off energy is given."]}, "run_times": {"this_property": ["r²SCAN+SOC single point with band energies (20 atoms, 20 k-points, with a search for the band edges over many further k-points): 16 s on 16 vCPUs (AMD EPYC)."]}}